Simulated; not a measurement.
{"formula": "MgV3O(PO4)3", "space_group": "P2_1", "property": "band gap", "method": {"name": "HSE06, without phonons or spin–orbit coupling", "program": "dft", "known_error": "In our tests on seven magnetic oxides of Ti or V, HSE06's gap was 0.9 to 2.2 eV wider than the measured one."}, "notes": ["HSE06 can hold up moments and open a false gap in a compound that is really a metal, as many with one d electron or a mixed valence are.", "Coordinates of k are in the reciprocal axes of the conventional cell.", "The remaining notes are on the crystal's structure and ground state.", "r²SCAN+U can choose the wrong magnetic order, or give one to a crystal that really has none.", "With a U, an order of the d orbitals can distort a crystal far more than it really does."], "caution": "The crystal's structure or ground state is in some doubt; see the notes after the results.", "structure": {"cell": {"a": 7.335, "b": 6.264, "c": 10.598, "beta": 100.33}, "sites": [["Mg", "2a", 0.1201, 0, 0.1444], ["V", "2a", 0.1371, 0.0008, 0.7993], ["V", "2a", 0.2726, 0.5031, 0.4465], ["V", "2a", 0.4994, 0.2529, 0.0006], ["P", "2a", 0.1924, 0.5024, 0.1222], ["P", "2a", 0.2234, 0.5014, 0.7694], ["P", "2a", 0.2768, 0.0025, 0.5185], ["O", "2a", 0.0036, 0.9974, 0.9607], ["O", "2a", 0.0968, 0.6873, 0.797], ["O", "2a", 0.098, 0.3154, 0.798], ["O", "2a", 0.1504, 0.5059, 0.258], ["O", "2a", 0.1544, 0.0024, 0.6207], ["O", "2a", 0.2315, 0.1988, 0.4317], ["O", "2a", 0.2315, 0.8073, 0.4309], ["O", "2a", 0.2773, 0.5021, 0.6399], ["O", "2a", 0.2894, 0.7138, 0.0998], ["O", "2a", 0.2923, 0.2913, 0.103], ["O", "2a", 0.3727, 0.0059, 0.9106], ["O", "2a", 0.3991, 0.5023, 0.8765], ["O", "2a", 0.4821, 0.0027, 0.5848]], "relaxed_in": "r²SCAN+U (U = 1 eV on V)", "starting_structure": "a calculated one from the Alexandria database"}, "values": {"band_gap_eV": 2.34, "gap_type": "direct", "valence_top_at": "zone-boundary point k = (0.5, 0, 0)", "conduction_bottom_at": "zone-boundary point k = (0.5, 0, 0)", "least_direct_gap_eV": 2.34, "sizes_of_the_largest_moments_within_atomic_spheres_μB": {"V": 1.57}}, "ground_state": {"method": "r²SCAN+U", "program": "dft", "energy_above_hull_meV_per_atom": 61, "band_gap_eV": 0.87, "magnetic_order": "ferromagnetic", "kind_of_order_is_decided_in_this_method": false}, "notes_on_the_results": {"notes": ["Both edges belong to the majority spin.", "The conduction bands are as low at the zone-boundary point k = (0.5, 0, −0.5), to within 0.01 eV.", "The remaining notes are on the crystal's structure and ground state.", "The crystal's structure is within 0.1 Å of space group P2_1/m.", "The crystal's relaxation began in space group P2_1/m with 40 atoms in the primitive cell, and didn't keep that symmetry.", "The magnetic order is undecided, since the lowest states are too close to rank with confidence."]}, "run_times": {"this_property": ["HSE06 single point with band energies (40 atoms, 18 k-points, bands at 6 k-points, spin-polarised): 3.0 min on 16 vCPUs (AMD EPYC)."]}}